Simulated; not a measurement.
{"formula": "Sr2SnTeSe5", "space_group": "Cmc2_1", "property": "Mössbauer parameters", "of": {"nucleus": "119Sn"}, "method": {"name": "r²SCAN+rVV10", "program": "dft", "known_error": "In our tests its isomer shifts missed 27 measured ones by 0.12 mm/s on average, and its splittings were typically a quarter off, and too large for tin(II)."}, "notes": ["The parameters are for atoms at rest. Velocities are for the γ ray of 23.87 keV. The splitting has the sign of eQVzz, for the excited level's tabulated quadrupole moment Q of −132 mb (Stone, IAEA, INDC(NDS)-0833, 2021).", "The isomer shift is against CaSnO₃ or SnO₂, from the density at the nucleus by a straight line that is fitted to the measured shifts of 27 sites. How well it ranks similar crystals hasn't been tested.", "Spin–orbit coupling is left out, which can move the gradients at and beside Sn and Te. In our tests it moved some heavy elements' by next to nothing, and Bi's in Bi₂Se₃ by over half."], "values": {"sites": {"Sn": {"isomer_shift_mm_per_s": 2.21, "quadrupole_splitting_mm_per_s": 0.71, "Vzz_1e21_V_per_m2": -7.84, "asymmetry": 0.76, "Vzz_axis": "at 45° to its shortest bond (to Se)"}}}, "structure": {"cell": {"a": 4.687, "b": 17.575, "c": 12.686}, "sites": [["Sr", "4a", 0, 0.1084, 0], ["Sr", "4a", 0, 0.1294, 0.3542], ["Sn", "4a", 0, 0.4399, 0.2583], ["Te", "4a", 0, 0.2138, 0.6407], ["Se", "4a", 0, 0.0281, 0.6729], ["Se", "4a", 0, 0.288, 0.0405], ["Se", "4a", 0, 0.313, 0.3596], ["Se", "4a", 0, 0.3577, 0.6774], ["Se", "4a", 0, 0.4823, 0.9305]], "relaxed_in": "r²SCAN+rVV10", "starting_structure": "a calculated one from the Alexandria database"}, "ground_state": {"method": "r²SCAN+rVV10", "program": "dft", "energy_above_hull_meV_per_atom": 119, "magnetic_order": "none"}, "notes_on_the_results": {"notes": ["By Löwdin's projections, Sn's valence shell holds 1.43 s and 2.07 p electrons, of which the p orbital along the axis of Vzz holds 0.74 electrons, and the two across it 0.67 each on average. These counts move charge from anions to cations, so they compare only between sites with like neighbours, and to about 0.03 electron. In our tests an imbalance of under 0.2 electron followed the gradient poorly. In a few test crystals an s electron was worth about +3.6 mm/s of shift, and a p electron −0.4."]}, "run_times": {"this_property": ["r²SCAN+rVV10 single point with electric field gradients, 2 runs (18 atoms): 47 s (180 k-points) and 60 s (432 k-points) on 16 vCPUs (AMD EPYC).", "r²SCAN+rVV10 single point (18 atoms, 180 k-points): 63 s on 16 vCPUs (AMD EPYC).", "Together these used 45 vCPU-minutes."]}}